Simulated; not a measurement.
{"formula": "Ca5YS6", "space_group": "C2/m", "property": "optical response and colour of a metal", "method": {"name": "r²SCAN", "program": "dft", "known_error": "In our tests on 21 metals, its reflectance near 633 nm missed the measured one by 4 percentage points in the median, but by 19 to 28 in copper, TiN and AuAl₂, and in an earlier test by 38 in VN."}, "notes": ["The spectrum is that of independent particles, without local fields or spin–orbit coupling. The free electrons' damping isn't calculated, but taken as 0.1 eV. The transitions between bands are smeared by 0.1 eV, and their lifetimes, which would smooth peaks and dips, are left out.", "A reflectance is a flat surface's at normal incidence, and the colour is that of its mirror reflection in daylight. They and ε are means over polarisations. The film is free-standing and has that mean ε, and the sunlight is AM1.5G. The sphere is far smaller than the wavelength, and a value for a range is a mean over photon energy.", "The lowest plasmon is taken as the first energy at which ε₁ rises through zero with an ε₂ under 2, or under 5 if that zero is sharp. The strongest peak of energy loss can lie far higher."], "structure": {"cell": {"a": 6.924, "b": 11.99, "c": 6.921, "beta": 109.47}, "sites": [["Ca", "2a", 0, 0, 0], ["Ca", "4g", 0, 0.3319, 0], ["Ca", "4h", 0, 0.1665, 0.5], ["Y", "2d", 0, 0.5, 0.5], ["S", "4i", 0.2548, 0, 0.747], ["S", "8j", 0.2461, 0.3361, 0.7467]], "relaxed_in": "r²SCAN", "starting_structure": "a calculated one from the Alexandria database"}, "values": {"unscreened_plasma_energy_of_free_electrons_eV": 2.96, "least_unscreened_plasma_energy_over_polarisations_eV": 2.91, "polarisation_of_plasmon_and_onset": "none, as they are those of the mean ε", "lowest_plasmon_eV": 1.35, "interband_onset_eV": null, "width_of_clear_window_above_plasmon_eV": 2.6, "reflectance_percent": {"450 nm": 13, "550 nm": 9, "633 nm": 7, "650 nm": 6}, "permittivity_at_633_nm": {"ε1": 2.8, "ε2": 0.27}, "interband_ε2": {"0.5 eV": 0.32, "0.75 eV": 0.09, "1 eV": 0.03, "1.25 eV": 0.02, "1.5 eV": 0.1, "2 eV": 0.15, "3 eV": 0.09, "5 eV": 3.9}, "colour_CIELAB": {"L*": 36, "a*": -2, "b*": -10, "C*": 11}, "sunlight_absorbed_by_an_opaque_piece_percent": 71, "daylight_through_a_10_nm_film_percent": 96, "width_of_hyperbolic_range_eV": 0.0, "absorption_of_a_small_sphere_in_water_um2_per_um3": {"400 to 700 nm": 0.94, "700 to 1350 nm": 22}, "mean_interband_ε2_from_800_to_2500_nm": 0.08}, "ground_state": {"method": "r²SCAN", "program": "dft", "energy_above_hull_meV_per_atom": 13, "magnetic_order": "none"}, "notes_on_the_results": {"notes": ["The free electrons' plasma energy is 2.96 eV (3.1 at 48° from a, 2.9 at 28° from c and 2.9 along b). With the transitions between bands, the lowest plasmon lies at 1.35 eV, where the mean ε₁ rises through zero and ε₂, with the free electrons' part, is 0.40.", "Up to 8 eV, the mean ε₂ of the transitions between bands has a local peak of 4.7 at 4.4 eV. It is already over 1 at 0.3 eV, the lowest energy that is looked at, so no onset is given. But it falls under 1 higher up. Counting only energies below 5 eV, it stays there longest from 0.37 eV, and that stretch ends at 3.95 eV. It stays under 1 from the plasmon up to 3.95 eV, which is a clear window of 2.60 eV.", "Between 0.5 and 5 eV, a small sphere of it in water absorbs with its most prominent peak at 1.05 eV, where its cross-section for each volume is 135 μm² per μm³ and ε is −3.4 + 0.77i for the polarisation that absorbs most. The sphere's plasmon needs ε₁ near −3.5 and a small ε₂.", "The remaining notes are on the crystal's structure and ground state.", "The ground state's Fermi level lies about 0.7 eV above a gap of about 2.5 eV, with 1 electron between them for every 12 atoms."]}, "run_times": {"this_property": ["r²SCAN single point with independent-particle optics (12 atoms, 240 k-points, 120-point k-mesh for the optics, 158 bands, k·p interpolation between the k-points): 55 s on 16 vCPUs (AMD EPYC)."]}}